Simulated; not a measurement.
{"formula": "AcAlRuO6", "space_group": "P-31c", "property": "magnetic ordering temperature, exchange couplings and magnons", "method": {"name": "r²SCAN linear response, with a classical Monte Carlo", "program": "The DFT code and UppASD 6.0.2", "known_error": "On insulators it came within a fifth of the measured ordering temperature for 10 of 16 in our first test, but within a quarter for only 3 of 11 in a second, where it gave 0.5 to 5 times the measured one."}, "notes": ["These values belong to the calculated collinear order, which may well not be the real one, and another order would have others.", "The spins are turned slightly, with all the electrons free to relax, and the energy is mapped on E = −Σ J e·e over pairs of unit vectors, so a positive J favours parallel spins.", "The response is on a k-mesh of 64 points, with 372 empty bands and a smearing of 0.05 eV.", "The model leaves out anisotropy, which can hold a collinear order against a small gain.", "The Curie–Weiss temperature is much rougher than an ordering temperature, and can have the wrong sign where couplings compete.", "A coupling's neighbours are the number of such pairs that an atom of its first site has, on average.", "With the same couplings, quantum spins S would have mean-field and Curie–Weiss temperatures (S + 1)/S times as large as these classical ones.", "The values leave out spin–orbit coupling.", "The remaining notes are on the crystal's structure and ground state.", "The magnetic orders were compared without spin–orbit coupling, which is strong on Ru, and can change which is lowest.", "r²SCAN can choose the wrong magnetic order, or give one to a crystal that really has none."], "caution": "Some of these results are doubtful; see the notes after them.", "structure": {"cell": {"a": 5.065, "c": 10.689}, "sites": [["Al", "2c", "1/3", "2/3", 0.25], ["Ac", "2b", 0, 0, 0], ["Ru", "2d", "2/3", "1/3", 0.25], ["O", "12i", 0.0022, 0.3889, 0.1493]], "relaxed_in": "r²SCAN", "starting_structure": "a calculated one from the Alexandria database"}, "values": {"neel_temperature_K": null, "mean_field_temperature_K": null, "curie_weiss_temperature_K": -20, "model_keeps_the_order": false, "magnon_bandwidth_meV": null, "mean_spins_with_what_they_induce_μB": {"Ru": 1.92}, "chief_couplings": [{"pair": "Ru–Ru", "distance_Å": 5.06, "neighbours": 2, "spins": "parallel", "J_meV": -2.21}, {"pair": "Ru–Ru", "distance_Å": 5.06, "neighbours": 4, "spins": "opposed", "J_meV": -0.23}, {"pair": "Ru–Ru", "distance_Å": 6.09, "neighbours": 2, "spins": "parallel", "J_meV": 0.46}, {"pair": "Ru–Ru", "distance_Å": 6.09, "neighbours": 2, "spins": "opposed", "J_meV": -0.41}, {"pair": "Ru–Ru", "distance_Å": 6.09, "neighbours": 2, "spins": "parallel", "J_meV": 0.27}, {"pair": "Ru–Ru", "distance_Å": 7.92, "neighbours": 2, "spins": "opposed", "J_meV": -1.17}, {"pair": "Ru–Ru", "distance_Å": 7.92, "neighbours": 4, "spins": "opposed", "J_meV": 0.43}, {"pair": "Ru–Ru", "distance_Å": 9.4, "neighbours": 12, "spins": "33% opposed", "J_meV": {"from": -0.06, "to": 0.04}}]}, "ground_state": {"method": "r²SCAN", "program": "dft", "energy_above_hull_meV_per_atom": 26, "magnetic_order": "antiferromagnetic"}, "notes_on_the_results": {"notes": ["In this calculation it is an insulator, with a gap of 0.30 eV. That is judged on a k-mesh, between whose points so narrow a gap may close. The moment on O (0.12 μB) counts as induced, and not as a spin.", "All of one atom's couplings add up to: Ru −0.62 meV. In such a sum each counts as positive where it favours this order. The model fades them out between 7 and 14 Å, and each sum is of the faded ones, though the chief couplings are given whole. Pairs that the crystal's symmetry relates have different couplings in this order, which no Heisenberg model on a rigid lattice would give. One cause may be that the order strains the cell, so that the pairs' lengths differ from those listed by up to 0.19 Å. The couplings are therefore averaged, and then add up to: Ru +2.46 meV. In the model, parallel spins lie 3.9 meV per spin above this order, with the structure held.", "Cooled in UppASD, the model ends in a spiral or canted state, 0.24 meV per spin below this order. That gain is 16.2% of the cooled state's energy. In that state the Ru–Ru pairs at 5.06 Å that are parallel in this order have a mean cosine of −0.14, and the Ru–Ru pairs at 5.06 Å that are opposed in this order have a mean cosine of −0.65. That is for the averaged couplings. With those that were calculated, a small turn lowers this order's energy markedly, so a canted state or another order may lie lower.", "In a classical Monte Carlo (UppASD) the cooled state orders at 4.2 K, against 11 K in mean field. Since that state isn't the collinear order that was calculated, neither of its temperatures is given as a value. Couplings from small turns may not hold so far from the calculated order, so they suggest only that turning some spins would lower it.", "In our tests this response put near neighbours' couplings up to about 4 meV too far in favour of the order that it started from. With couplings as weak as these, that can decide whether the order is stable, and raise its temperature and its magnons' energies and speeds.", "The remaining notes are on the crystal's structure and ground state.", "In its magnetic order, a distortion strains the crystal by up to 2.2% and shifts atoms by up to 0.07 Å, which is averaged out in the structure that is given.", "The ground state's band edges weren't searched for again with spin–orbit coupling, so its gap with that may be too wide.", "Without a U, the gap in r²SCAN of a compound with moments on an open d shell can be several times too narrow."]}, "run_times": {"this_property": ["r²SCAN single point (36 atoms, 32 k-points, spin-polarised, light settings): 22 s on 16 vCPUs (Intel Xeon).", "r²SCAN single point with exchange couplings (36 atoms, 64 k-points, spin-polarised): 24 min on 16 vCPUs (Intel Xeon).", "UppASD, classical Heisenberg Monte Carlo temperature scan with the model's ground state (4 spins and 208 couplings per cell, supercells of some thousands of spins): 2.0 min on 16 vCPUs (Intel Xeon).", "Together these used 7.1 vCPU-hours."]}}